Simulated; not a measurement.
{"formula": "La3CoCu2", "space_group": "Pnma", "property": "relaxed structure and formation energy", "method": {"name": "r²SCAN", "program": "dft", "known_error": "On magnetic metals in our tests, it missed measured formation enthalpies by 0.08 eV per atom and volumes by 2% on average. Its competing phases and elements may have used any of our builds. Put on one zero, their energies agreed within 0.13 meV per atom in nine of ten, but about one magnetic run in fifty ended in another state."}, "notes": ["The hull is built from a list of measured and predicted phases of these elements, in the same method. Most of those were relaxed by a learned potential and then loosely by DFT, which in a few left the potential's cell as it was.", "In our tests the cohesive energies of 22 transition metals missed by 0.4 eV per atom on average, and a compound carries its elements' errors in proportion.", "The states at the Fermi level are averaged over about 0.1 eV.", "A label such as La1 counts that element's sites, in the structure's order.", "The formation energy is relative to double hcp La, ferromagnetic fcc Co (lower in r²SCAN than its usual form) and fcc Cu.", "Our list of phases has no other structure of this formula, so none was compared.", "r²SCAN puts the magnetic metals Cr, Fe and Co too low in energy beside many of their compounds, so one that has been made can seem unstable, most of all where that element is among its competing phases. In our tests, the formation energies of CoSb, Co₂P, Zr₂Co, HfCo₂, FeGe, FeSi and Cr₃Si lay about 0.1 to 0.2 eV per atom above measured ones, but those of Pt's alloys with Cr or Fe (CrPt₃, FePt, FePt₃ and Fe₃Pt) lay about as far below.", "r²SCAN can give a metal moments that are too large, or that the real one lacks, and can choose the wrong order."], "caution": "Some of these results are doubtful; see the notes after them.", "values": {"formation_energy_eV_per_atom": -0.048, "energy_above_hull_meV_per_atom": 84, "cohesive_energy_eV_per_atom": 4.1, "band_gap_eV": 0.0, "states_at_fermi_level_per_eV_per_atom": 0.87, "unenhanced_sommerfeld_coefficient_mJ_per_K2_per_mol_of_atoms": 2.05, "density_g_per_cm3": 6.84, "volume_Å3_per_atom": 24.38, "magnetic_order": "antiferromagnetic", "kind_of_order_is_decided_in_this_method": false, "net_moment_μB_per_formula_unit": 0.0, "dimensions_of_bonding": 3, "is_polar": false, "nearest_neighbours_Å": {"Co–Cu": 2.51, "La–Co": 2.86, "La–Cu": 2.88}, "neighbours": {"La1": "1 Co at 2.86 Å, 5 Cu (1 at 3.07, 2 at 3.11 and 2 at 3.37 Å) and 7 La at 3.68 to 4.02 Å", "La2": "5 Cu at 2.88 to 3.56 Å, 2 Co at 2.90 Å and 7 La at 3.53 to 3.95 Å", "La3": "3 Co (1 at 2.93 and 2 at 3.16 Å), 5 Cu (2 at 3.03, 1 at 3.05 and 2 at 3.15 Å) and 6 La at 3.53 to 4.02 Å", "Co": "3 Cu (1 at 2.51 and 2 at 2.52 Å) and 6 La at 2.86 to 3.16 Å", "Cu1": "1 Co at 2.51 Å and 8 La at 3.03 to 3.56 Å", "Cu2": "2 Co at 2.52 Å (120° apart) and 7 La at 2.88 to 3.15 Å"}, "lowest_mixture_of_other_formulas": [{"formula": "LaCu", "space_group": "Pnma", "share_of_atoms": 0.667, "formation_energy_eV_per_atom": -0.162, "structure_is_from": "the Materials Project"}, {"formula": "LaCo", "space_group": "P6_3/mmc", "share_of_atoms": 0.333, "formation_energy_eV_per_atom": -0.07, "structure_is_from": "our own calculations"}], "energy_above_that_mixture_meV_per_atom": 84}, "structure": {"cell": {"a": 11.449, "b": 4.377, "c": 11.676}, "sites": [["La", "4c", 0.0361, 0.25, 0.1219], ["La", "4c", 0.2339, 0.25, 0.7833], ["La", "4c", 0.3791, 0.25, 0.05], ["Co", "4c", 0.1159, 0.25, 0.3543], ["Cu", "4c", 0.2908, 0.25, 0.4836], ["Cu", "4c", 0.4842, 0.25, 0.8102]], "relaxed_in": "r²SCAN", "before_relaxation": {"source": "a calculated one from the Alexandria database", "space_group": "Pnma", "cell": {"a": 11.978, "b": 4.377, "c": 11.223}, "sites": [["La", "4c", 0.0517, 0.25, 0.125], ["La", "4c", 0.233, 0.25, 0.7922], ["La", "4c", 0.3866, 0.25, 0.0555], ["Co", "4c", 0.1171, 0.25, 0.3559], ["Cu", "4c", 0.2915, 0.25, 0.4931], ["Cu", "4c", 0.4838, 0.25, 0.8072]]}}, "notes_on_the_results": {"notes": ["DFT reaches this structure both by itself and after a learned potential has taken the relaxation's first steps. No distortion of lower symmetry was looked for, except any that an order of spins or orbitals brings, so the crystal may be unstable against one.", "The magnetic order is undecided, since the lowest states are too close to rank with confidence."]}, "run_times": {"relaxation_and_ground_state": ["The learned potential PET-OMat, first guess at the structure, which DFT may not use (24 atoms): 9 s on 4 vCPUs (AMD EPYC).", "r²SCAN single point, 2 runs (24 atoms, 20 k-points, spin-polarised): 2.9 to 3.7 min each on 4 vCPUs (Intel Xeon).", "r²SCAN single point, 18 runs: from 17 s (24 atoms, 72 k-points, light settings) to 15 min (48 atoms, 99 k-points, spin-polarised) on 16 vCPUs, summing to 73 min.", "r²SCAN relaxation, 5 runs (24 atoms, spin-polarised): from 64 s (24 k-points, 4 steps) to 11 min (198 k-points, 5 steps) on 16 vCPUs (Intel Xeon), summing to 28 min.", "r²SCAN single point with band energies (24 atoms, 198 k-points, bands at 94 k-points, spin-polarised): 14 min on 16 vCPUs (Intel Xeon).", "Together these used 31 vCPU-hours."]}}